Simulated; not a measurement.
{"formula": "ScCoAl", "space_group": "Pnma", "property": "orbital make-up of the electronic states", "method": {"name": "r²SCAN, with Löwdin's projections of the states", "program": "our DFT code", "known_error": "In our tests on 61 crystals, our DFT code and VASP agreed within 0.05 eV on a centre and 1 point on a share nine times in ten, but another choice of orbitals often changes a share by 10 to 60% of itself, and typically moves a centre by 0.1 eV, or by 0.3 for an early metal's d and 0.7 for a metal's p."}, "notes": ["Our DFT code projects the states on free atoms' orbitals, made orthogonal by Löwdin's method, and our own script averages over energy, so counts and shares are approximate.", "A shell's centre is the mean energy of the middle 80% of its filled states, over all its element's atoms, and its marks are the means around their 10% and 90% points. Its count includes its share of the bonds, so a formally empty shell has one too.", "Energies are from the Fermi level, and states are counted down to −12 eV, or −17 for Sc 3d and Al 3p. A shell may have gaps between its marks, so its centre is a mean and needn't be a level. Weight in a distant band can pull a mark far out, and the centre too.", "Densities of states are of both spins, and are converged to about 5%, except beside narrow peaks and in dips. Those at the Fermi level are averaged over about 0.1 eV, so beside a steep edge they take in its tail.", "The rest of the states lies in shells that aren't named, such as most elements' outer s, or in no orbital, as between the atoms. Most metals' empty p shells aren't projected on, so their neighbours' counts and shares take in part of that weight.", "The d shell of Sc is wide enough to take in part of the neighbours' states, so its weight in the filled states and at the Fermi level can be too high.", "The remaining notes are on the crystal's structure and ground state.", "r²SCAN puts the magnetic metals Cr, Fe and Co too low in energy beside many of their compounds, so one that has been made can seem unstable, most of all where that element is among its competing phases."], "caution": "The crystal's structure or ground state is in some doubt; see the notes after the results.", "values": {"filled_shells": {"Sc 3d": {"electrons_per_atom": 1.9, "centre_eV": -1.91, "lower_mark_eV": -4.5, "upper_mark_eV": -0.4}, "Co 3d": {"electrons_per_atom": 8.0, "centre_eV": -1.65, "lower_mark_eV": -2.8, "upper_mark_eV": -0.7}, "Al 3p": {"electrons_per_atom": 2.5, "centre_eV": -2.98, "lower_mark_eV": -6.0, "upper_mark_eV": -0.7}}, "states_at_the_fermi_level_per_eV_per_atom": 0.48, "mean_states_per_eV_per_atom_in_ranges_from_the_fermi_level": {"−1.5 to 0 eV": 1.13, "−0.3 to 0 eV": 0.53, "0 to 0.3 eV": 0.53, "0 to 1.5 eV": 0.68}, "shares_at_the_fermi_level_percent": {"Co 3d": 36, "Sc 3d": 30, "Al 3p": 21, "the rest": 12}, "states_at_the_fermi_level_per_eV_per_atom_of_its_element": {"Sc 3d": 0.44, "Co 3d": 0.52, "Al 3p": 0.31}}, "structure": {"cell": {"a": 6.296, "b": 3.91, "c": 7.607}, "sites": [["Sc", "4c", 0.03, 0.25, 0.175], ["Co", "4c", 0.2635, 0.25, 0.8624], ["Al", "4c", 0.1424, 0.25, 0.5522]], "relaxed_in": "r²SCAN", "starting_structure": "a calculated one from the Open Quantum Materials Database"}, "ground_state": {"method": "r²SCAN", "program": "our DFT code", "energy_above_hull_meV_per_atom": 55, "magnetic_order": "antiferromagnetic"}, "notes_on_the_results": {"notes": ["Within 1.5 eV of the Fermi level the density of states, per eV and atom and averaged over about 0.1 eV, is highest (1.87) at −1.20 eV. It stays above half of that from −2.83 to −0.73 eV, which reaches beyond those 1.5 eV. Within 1.5 eV of the Fermi level it is lowest (0.48) at −0.05 eV.", "The remaining notes are on the crystal's structure and ground state.", "Another structure of this formula, one from the Materials Project in space group Amm2, lies 18 meV per atom below the crystal.", "DFT often gives a metal weak moments that the real one lacks, so this one's may not be real.", "In its magnetic order, a distortion strains the crystal by up to 0.3%, which is averaged out in the structure that is given."]}, "run_times": {"this_property": ["Our DFT code, r²SCAN single point with density of states (24 atoms, 150 k-points, 990-point k-mesh for the density of states, spin-polarised): 4.6 min on 16 vCPUs (Intel Xeon)."]}}